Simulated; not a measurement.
{"formula": "FePt8Zn2", "space_group": "C2/m", "property": "electric field gradients and quadrupole couplings", "method": {"name": "r²SCAN", "program": "dft", "known_error": "These runs use the DFT code's usual PAW data, as the ground state did."}, "notes": ["The gradients are for atoms at rest. Vzz is the tensor's principal value of largest size. A coupling is the size of eQVzz/h, for the isotope's tabulated quadrupole moment Q (Stone, IAEA, INDC(NDS)-0833, 2021). A site's number counts its element's sites in the structure's order.", "Spin–orbit coupling is left out, which can move the gradients at and beside Pt. In our tests it moved some heavy elements' by next to nothing, and Bi's in Bi₂Se₃ by over half.", "The gradients are those of the magnetic state, whose order, uneven filling of the orbitals or slight distortion can give a site a gradient or an asymmetry that the structure's symmetry forbids. Where it makes a site's atoms differ, the largest is given. An NQR line leaves out the hyperfine field of that order, which would split it.", "The remaining notes are on the crystal's structure and ground state.", "r²SCAN puts the magnetic metals Cr, Fe and Co too low in energy beside many of their compounds, so one that has been made can seem unstable, most of all where that element is among its competing phases.", "r²SCAN can give a metal moments that are too large, or that the real one lacks, and can choose the wrong order."], "caution": "Some of these results are doubtful; see the notes after them.", "structure": {"cell": {"a": 13.914, "b": 3.942, "c": 6.165, "beta": 106.4}, "sites": [["Fe", "2a", 0, 0, 0], ["Pt", "4i", 0.0957, 0, 0.4505], ["Pt", "4i", 0.1792, 0, 0.9196], ["Pt", "4i", 0.3604, 0, 0.8091], ["Pt", "4i", 0.4544, 0, 0.2727], ["Zn", "4i", 0.2752, 0, 0.3574]], "relaxed_in": "r²SCAN", "starting_structure": "a calculated one from the Alexandria database"}, "values": {"sites": {"Fe": {"Vzz_1e21_V_per_m2": -2.75, "asymmetry": 0.21}, "Pt1": {"Vzz_1e21_V_per_m2": 5.8, "asymmetry": 0.08, "Vzz_axis": "at 50° to its shortest bond (to Zn)"}, "Pt2": {"Vzz_1e21_V_per_m2": 4.79, "asymmetry": 0.62, "Vzz_axis": "at 38° to its shortest bond (to Zn)"}, "Pt3": {"Vzz_1e21_V_per_m2": -7.25, "asymmetry": 0.49, "Vzz_axis": "at 45° to its shortest bond (to Zn)"}, "Pt4": {"Vzz_1e21_V_per_m2": -3.52, "asymmetry": 0.77, "Vzz_axis": "at 34° to its shortest bond (to Zn)"}, "Zn": {"Vzz_1e21_V_per_m2": -2.3, "asymmetry": 0.2, "isotope": "67Zn", "quadrupole_coupling_size_MHz": 6.8, "highest_NQR_line_MHz": 2.02}}}, "ground_state": {"method": "r²SCAN", "program": "dft", "energy_above_hull_meV_per_atom": 59, "magnetic_order": "ferromagnetic", "kind_of_order_is_decided_in_this_method": false}, "notes_on_the_results": {"notes": ["By Löwdin's projections in the DFT code, Pt1's d orbitals hold 9.12 electrons, and dxy + dx²−y² − (dxz + dyz)/2 − dz² is −0.07, with z along the axis of Vzz; Pt2's d orbitals hold 9.07 electrons, and dxy + dx²−y² − (dxz + dyz)/2 − dz² is −0.06, with z along the axis of Vzz; Pt3's d orbitals hold 9.10 electrons, and dxy + dx²−y² − (dxz + dyz)/2 − dz² is +0.07, with z along the axis of Vzz. These counts move charge from anions to cations, so they compare only between sites with like neighbours, and to about 0.03 electron. A positive imbalance makes Vzz more positive, but uneven p orbitals, which aren't counted, often outweigh it.", "The gradient at Pt1, Pt2, Pt3 and Pt4 is what is left of large parts that cancel.", "At Fe and Zn, a coarser mesh of k-points may change the gradient by up to a quarter, or by 0.04 × 10²¹ V/m² where it is small.", "We haven't compared a gradient at Pt1, Pt2, Pt3 and Pt4 with measurement, so the known error doesn't cover it.", "The remaining notes are on the crystal's structure and ground state.", "The magnetic order is undecided, since the lowest states are too close to rank with confidence."]}, "run_times": {"this_property": ["r²SCAN single point with electric field gradients (11 atoms, 1,280 k-points, spin-polarised): 77 s on 16 vCPUs (Intel Xeon).", "r²SCAN single point with electric field gradients on a coarser k-mesh as a check (11 atoms, 600 k-points, spin-polarised): 72 s on 16 vCPUs (Intel Xeon).", "r²SCAN single point (11 atoms, 640 k-points, spin-polarised): 2.0 min on 16 vCPUs (Intel Xeon).", "Together these used 73 vCPU-minutes."]}}